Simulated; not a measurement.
{"formula": "Zr2FeZn", "space_group": "P4/mmm", "property": "magnetic ground state among collinear orders", "method": {"name": "r²SCAN", "program": "dft", "known_error": "On metals of V to Ni other than oxides and halides in our tests, it told rightly whether a magnet has a net moment or is an antiferromagnet in 82 of 96, made strong magnets' net moments 14% too large on average, and gave moments to 13 of 22 that have no magnetic order. Its competing phases and elements may have used any of our builds. Put on one zero, their energies agreed within 0.13 meV per atom in nine of ten, but about one magnetic run in fifty ended in another state."}, "notes": ["The moments are spins alone, and a site's is that within a sphere whose radius is about 0.4 of its atom's shortest bond.", "The polarisation is averaged over about 0.1 eV.", "Moments that are too large can reverse the polarisation's sign, as they do in iron.", "r²SCAN puts the magnetic metals Cr, Fe and Co too low in energy beside many of their compounds, so one that has been made can seem unstable, most of all where that element is among its competing phases.", "In our tests r²SCAN made most magnetic metals' net moments too large, a few by over half. A weak moment can be several times too large, and even a large one may not be real."], "caution": "Some of these results are doubtful; see the notes after them.", "values": {"magnetic_order": "ferrimagnetic", "kind_of_order_is_decided_in_this_method": true, "net_moment_μB_per_formula_unit": 0.37, "magnetisation_T": 0.061, "site_moments_μB": {"Zr": -0.45, "Fe": 2.06, "Zn": -0.04}, "spin_polarisation_at_fermi_level_percent": 13, "list_of_orders": [{"order": "parallel spins on Fe", "energy_meV_per_magnetic_atom": 0}, {"order": "spins opposed in none of the Fe–Fe pairs at 3.35 Å and 1/4 at 4.60 Å", "energy_meV_per_magnetic_atom": 24}, {"order": "spins opposed in none of the Fe–Fe pairs at 3.35 Å and all at 4.60 Å", "energy_meV_per_magnetic_atom": 49}, {"order": "spins opposed in none of the Fe–Fe pairs at 3.35 Å and half at 4.60 Å", "energy_meV_per_magnetic_atom": 69}, {"order": "spins opposed in all of the Fe–Fe pairs at 3.35 Å and none at 4.60 Å", "energy_meV_per_magnetic_atom": 148}]}, "structure": {"cell": {"a": 4.6, "c": 3.34}, "sites": [["Zr", "2e", 0, 0.5, 0.5], ["Fe", "1a", 0, 0, 0], ["Zn", "1c", 0.5, 0.5, 0]], "relaxed_in": "r²SCAN", "starting_structure": "a calculated one from the Alexandria database"}, "ground_state": {"method": "r²SCAN", "program": "dft", "energy_above_hull_meV_per_atom": 82}, "notes_on_the_results": {"notes": ["By their coarse meshes of k-points, the list's energies can be several meV off.", "The sites' moments are largely cancelled by an opposed spin that is spread over the other atoms and between them.", "This is the lowest state found from 16 collinear starts. The list's distances and energies, per Fe, are from rougher runs with fewer k-points, on the structure relaxed from parallel spins. With the two compared states relaxed and with the full k-points, the best other state of short period whose large spins aren't parallel (spins opposed in none of the pairs at 3.35 Å and all at 4.60 Å) lies 42 meV per Fe higher. An order that turns over less often, as with two layers up and two down, or unevenly, as with one spin in four, lies closer to parallel spins, at +22 meV per Fe with the full k-points, but isn't counted as the best other state. The list leaves out further states, from +80 up."]}}